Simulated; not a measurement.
{"material": "amorphous SiO₂/largely crystalline HfO₂ with an oxide layer of 50% Ca and 50% V", "family": "dipole layers between amorphous silica and largely crystalline hafnia", "design": {"dopant": "V", "codopant": "Ca", "share": 50}, "added_cations_1e14_per_cm2": {"Ca": 3.63, "V": 3.63}, "method": "Learned potentials made this structure. NEP89 quenched the two films, and PET-MAD relaxed them, and then, with every mass set to 25 u, melted the middle of the stack at 5000 K, held it at 3200 K for 4.5 ps, cooled it to 1400 K in 9 ps and then to 100 K, and relaxed it. r²SCAN at 500 eV (PAW, Γ point, dipole correction) then relaxed it for up to 12 steps, towards 0.12 eV/Å. Atoms tagged 0 stayed where the potentials put them, and those tagged 2 moved as one body. The undoped stacks' and crystalline oxides' values were calculated beforehand in the DFT code, with the same PAW files. A threshold shift is the vacuum step of a blank, which is the same stack with a layer of HfO₂, less this stack's.", "check_against_measurements": "This method missed its check: for six elements, differences between mean shifts were 0.32 V off, where 0.25 was allowed and predicting no change gives 0.44. That supports a large change's direction, and not its size. The other quantities are unchecked. No measured shift was compared for Ca. No measured shift was compared for V.", "limits": "There is no silicon channel, gate metal or fixed charge, and the layer was put at the interface by hand. The potentials have no explicit long-range electrostatics. PET-MAD's energies favour large dipoles more than r²SCAN's do, so it probably exaggerates differences between layers. The slab's free faces can set its gap. The melt's height is fixed by an assumed volume for each oxide, which the added thickness mostly repeats.", "note": "This is one small glass. Its step scatters from glass to glass by 0.6 to 1.2 V, depending on the layer, so only the mean of many is a prediction. A state's shares are as the DFT code divides it among the atoms, and another division would give other shares.", "zero_of_the_shifts": "The blank only adds HfO₂ to HfO₂, which should shift nothing, yet its vacuum step lies 0.26 ± 0.05 V from that of the stack with no layer, for an unknown cause. So the zero of these shifts is unsure by about that much, and those from the blank were mostly more negative than the measured ones.", "threshold_shift_of_all_cells_V": {"mean": -0.454, "standard_error": 0.074, "cells": 126, "mean_from_the_stack_with_no_layer": -0.197}, "r2SCAN": {"vacuum_step_hafnia_less_silica_eV": -2.314, "slab_gap_eV": 1.219, "highest_filled_state_shares": {"Si": 0.05, "O": 0.94, "Hf": 0.0, "Ca": 0.01, "V": 0.0}, "lowest_empty_state_shares": {"Si": 0.0, "O": 0.26, "Hf": 0.02, "Ca": 0.0, "V": 0.71}, "threshold_shift_V": 0.805, "largest_force_left_eV_per_angstrom": 0.088, "dopants": {"Ca": {"effective_coordination_number": 4.3, "oxygen_bond_angstrom": 2.305, "share_of_its_oxygens_on_Si": 0.62, "share_of_its_oxygens_on_Hf": 0.23}, "V": {"effective_coordination_number": 3.76, "oxygen_bond_angstrom": 1.713, "share_of_its_oxygens_on_Si": 0.2, "share_of_its_oxygens_on_Hf": 0.6}}, "Si_O_Si_bridges": 43, "oxygens_on_one_Si": 10, "O_O_bonds": 0}, "structure_from_the_learned_potentials": {"cell_angstrom": [10.5, 10.5, 30.0], "elements": "Si O O O O O O Si O Si O O Si O Si Si O O O O O O O Si O Si Si Si O Si O O Si O Si O O O Si Si O O O O O O Si Si O O O O O O Si Si O O O O O Si Si O O O O Si O Si O Si O Hf Hf O Hf Hf Hf O O Hf Hf O O Hf Hf O Hf O O O O O O O Hf O Hf Hf O O O Hf O O O O O O Hf O O Hf O O O Hf O O O Hf O O O Hf O Hf O O O O O O O Hf Hf O Hf Hf O O O O O O O O O Ca V Ca O O V O V O O Ca V O Ca O O O", "tags": "0001010101010001011001101010100111000001011010011110001100101100101111101222212122212212112121222111122122112211111112222221122111212121122121111111111111111111111111", "positions_angstrom": [[4.192, 7.309, 6.617], [10.113, 2.678, 7.293], [5.676, 0.878, 5.495], [1.255, 4.986, 12.116], [7.445, 2.252, 7.0], [3.777, 5.795, 12.697], [2.158, 2.069, 6.771], [4.863, 5.15, 11.66], [2.629, 6.923, 6.389], [3.446, 2.135, 14.56], [1.363, 6.406, 8.717], [0.868, 8.998, 9.811], [7.486, 5.762, 8.951], [6.693, 7.176, 8.838], [5.198, 10.013, 6.314], [8.306, 0.273, 10.148], [8.448, 8.192, 6.75], [7.75, 4.891, 10.293], [1.244, 10.098, 12.236], [10.499, 6.681, 6.35], [5.989, 3.708, 5.627], [4.449, 3.632, 11.271], [10.139, 6.815, 10.658], [3.377, 1.341, 7.567], [2.003, 2.414, 11.53], [1.363, 6.176, 7.09], [1.191, 0.158, 13.768], [5.959, 2.256, 6.377], [5.146, 8.748, 10.335], [1.162, 3.162, 7.453], [6.44, 9.789, 7.335], [8.986, 3.945, 12.312], [0.962, 7.388, 10.046], [9.381, 10.351, 11.27], [8.837, 1.728, 7.598], [5.156, 6.067, 6.257], [8.263, 9.516, 9.153], [6.666, 4.734, 7.997], [5.213, 7.354, 9.455], [2.021, 8.05, 14.923], [4.788, 8.552, 5.711], [4.747, 2.378, 13.605], [4.872, 6.041, 10.308], [4.737, 2.256, 7.477], [6.91, 0.171, 10.91], [1.644, 3.34, 9.008], [6.424, 5.077, 6.403], [5.53, 9.975, 11.33], [4.649, 0.864, 11.452], [2.543, 3.459, 14.617], [1.659, 7.295, 16.303], [8.926, 6.031, 8.268], [8.643, 1.626, 9.205], [3.774, 10.405, 6.983], [5.12, 2.329, 12.012], [7.504, 4.118, 11.788], [4.245, 7.67, 8.214], [7.83, 5.786, 5.902], [1.815, 6.9, 13.797], [1.404, 4.589, 6.766], [1.084, 9.342, 14.757], [0.438, 10.193, 10.83], [8.938, 6.659, 6.757], [8.978, 0.225, 6.985], [2.662, 0.808, 14.069], [2.813, 1.052, 9.064], [2.251, 7.226, 11.082], [1.878, 2.005, 10.026], [0.567, 1.044, 9.953], [2.178, 6.226, 12.346], [6.323, 5.13, 12.391], [8.029, 9.513, 7.543], [6.338, 8.109, 15.255], [9.574, 1.493, 24.078], [4.326, 9.326, 22.978], [0.827, 7.887, 24.502], [6.074, 1.491, 24.079], [6.258, 0.047, 20.304], [9.574, 6.742, 24.077], [2.396, 5.808, 18.569], [2.576, 8.21, 22.685], [7.823, 9.329, 22.981], [2.575, 6.739, 24.074], [7.68, 1.503, 20.611], [0.821, 5.446, 24.444], [0.825, 4.076, 22.976], [9.495, 8.56, 20.035], [7.82, 5.449, 24.451], [2.54, 10.207, 20.282], [0.717, 9.454, 20.927], [7.826, 2.641, 24.505], [2.745, 3.048, 18.62], [6.075, 2.962, 22.689], [6.273, 7.248, 18.661], [7.826, 7.89, 24.505], [4.324, 7.887, 24.503], [7.823, 4.079, 22.979], [2.7, 0.321, 18.357], [6.456, 5.976, 20.3], [4.266, 7.741, 18.376], [4.468, 6.69, 20.298], [2.575, 2.959, 22.684], [4.322, 2.638, 24.503], [0.704, 6.736, 17.988], [7.82, 0.2, 24.453], [9.563, 0.24, 22.494], [9.705, 10.448, 19.147], [3.779, 4.211, 20.812], [0.827, 2.638, 24.502], [2.57, 0.235, 22.492], [2.496, 6.172, 20.472], [8.318, 6.743, 20.281], [5.768, 1.472, 18.879], [6.26, 0.461, 17.09], [4.442, 9.574, 20.786], [2.539, 8.294, 19.371], [1.116, 1.803, 16.816], [0.825, 9.326, 22.977], [9.573, 8.214, 22.69], [6.07, 0.238, 22.493], [0.821, 0.196, 24.446], [4.324, 4.077, 22.976], [2.571, 5.485, 22.492], [7.841, 9.327, 20.947], [6.311, 4.582, 18.686], [6.075, 6.739, 24.078], [6.069, 5.488, 22.491], [7.382, 2.805, 19.057], [3.818, 1.601, 20.596], [0.431, 6.883, 20.112], [4.325, 0.196, 24.449], [5.654, 4.299, 15.917], [6.076, 8.212, 22.69], [7.708, 1.992, 17.268], [9.562, 5.489, 22.492], [9.674, 5.03, 20.17], [9.79, 1.271, 20.517], [9.574, 2.963, 22.69], [2.575, 1.49, 24.076], [7.539, 8.203, 17.251], [4.324, 5.445, 24.448], [3.876, 1.821, 16.182], [9.432, 2.98, 19.495], [1.039, 4.379, 20.849], [4.541, 6.358, 16.906], [7.706, 4.322, 20.79], [10.002, 5.26, 18.216], [9.454, 8.02, 18.022], [7.466, 6.19, 16.574], [10.247, 4.703, 10.473], [2.607, 1.742, 17.44], [9.58, 0.848, 16.331], [4.913, 9.315, 17.45], [7.852, 9.927, 16.304], [6.042, 5.4, 17.039], [3.615, 8.388, 14.846], [5.242, 9.099, 14.525], [7.044, 9.736, 18.624], [5.513, 0.124, 15.144], [0.618, 3.173, 13.19], [2.762, 2.837, 20.372], [5.542, 9.239, 12.797], [3.623, 5.341, 15.044], [1.315, 1.631, 20.526], [6.717, 2.67, 11.786], [0.018, 1.148, 14.198]]}, "structure_after_r2SCAN": {"cell_angstrom": [10.5, 10.5, 30.0], "elements": "Si O O O O O O Si O Si O O Si O Si Si O O O O O O O Si O Si Si Si O Si O O Si O Si O O O Si Si O O O O O O Si Si O O O O O O Si Si O O O O O Si Si O O O O Si O Si O Si O Hf Hf O Hf Hf Hf O O Hf Hf O O Hf Hf O Hf O O O O O O O Hf O Hf Hf O O O Hf O O O O O O Hf O O Hf O O O Hf O O O Hf O O O Hf O Hf O O O O O O O Hf Hf O Hf Hf O O O O O O O O O Ca V Ca O O V O V O O Ca V O Ca O O O", "tags": "0001010101010001011001101010100111000001011010011110001100101100101111101222212122212212112121222111122122112211111112222221122111212121122121111111111111111111111111", "positions_angstrom": [[4.192, 7.309, 6.617], [10.113, 2.678, 7.293], [5.676, 0.878, 5.495], [1.312, 5.023, 12.022], [7.445, 2.252, 7.0], [3.837, 5.75, 12.614], [2.158, 2.069, 6.771], [4.925, 5.1, 11.589], [2.629, 6.923, 6.389], [3.545, 2.156, 14.457], [1.363, 6.406, 8.717], [0.932, 9.036, 9.726], [7.486, 5.762, 8.951], [6.693, 7.176, 8.838], [5.198, 10.013, 6.314], [8.355, 0.269, 10.14], [8.448, 8.192, 6.75], [7.784, 4.902, 10.286], [1.356, 10.062, 12.144], [10.499, 6.681, 6.35], [5.989, 3.708, 5.627], [4.538, 3.586, 11.176], [10.199, 6.914, 10.678], [3.377, 1.341, 7.567], [2.095, 2.404, 11.526], [1.363, 6.176, 7.09], [1.345, 0.164, 13.651], [5.959, 2.256, 6.377], [5.162, 8.744, 10.334], [1.162, 3.162, 7.453], [6.44, 9.789, 7.335], [9.056, 3.969, 12.279], [1.017, 7.436, 10.013], [9.444, 10.321, 11.242], [8.837, 1.728, 7.598], [5.156, 6.067, 6.257], [8.263, 9.516, 9.153], [6.666, 4.734, 7.997], [5.213, 7.354, 9.455], [2.221, 8.082, 14.806], [4.788, 8.552, 5.711], [4.862, 2.418, 13.542], [4.904, 6.009, 10.262], [4.737, 2.256, 7.477], [6.972, 0.178, 10.916], [1.644, 3.34, 9.008], [6.424, 5.077, 6.403], [5.605, 9.961, 11.302], [4.712, 0.833, 11.449], [2.654, 3.486, 14.529], [1.958, 7.311, 16.194], [8.926, 6.031, 8.268], [8.643, 1.626, 9.205], [3.774, 10.405, 6.983], [5.215, 2.307, 11.95], [7.57, 4.111, 11.763], [4.245, 7.67, 8.214], [7.83, 5.786, 5.902], [1.936, 6.95, 13.691], [1.404, 4.589, 6.766], [1.262, 9.367, 14.683], [0.493, 10.197, 10.776], [8.938, 6.659, 6.757], [8.978, 0.225, 6.985], [2.809, 0.811, 13.96], [2.813, 1.052, 9.064], [2.341, 7.258, 11.005], [1.905, 2.02, 10.024], [0.576, 1.089, 9.962], [2.261, 6.241, 12.254], [6.362, 5.096, 12.368], [8.029, 9.513, 7.543], [6.538, 8.08, 15.193], [9.894, 1.466, 23.922], [4.646, 9.299, 22.821], [1.147, 7.86, 24.345], [6.395, 1.464, 23.922], [6.576, -0.026, 20.15], [9.894, 6.715, 23.921], [2.769, 5.824, 18.419], [2.896, 8.183, 22.528], [8.144, 9.302, 22.824], [2.895, 6.712, 23.918], [7.978, 1.447, 20.465], [1.142, 5.42, 24.288], [1.145, 4.049, 22.819], [9.827, 8.517, 19.894], [8.14, 5.422, 24.294], [2.846, 10.179, 20.12], [1.039, 9.415, 20.778], [8.146, 2.614, 24.348], [2.936, 3.048, 18.497], [6.395, 2.935, 22.533], [6.577, 7.172, 18.436], [8.146, 7.864, 24.349], [4.644, 7.861, 24.347], [8.143, 4.052, 22.822], [2.82, 0.302, 18.207], [6.777, 5.93, 20.103], [4.562, 7.678, 18.208], [4.813, 6.665, 20.154], [2.895, 2.932, 22.527], [4.643, 2.611, 24.347], [1.035, 6.703, 17.857], [8.14, 0.173, 24.297], [9.883, 0.213, 22.337], [9.995, 10.409, 19.02], [4.092, 4.18, 20.656], [1.147, 2.611, 24.346], [2.89, 0.208, 22.336], [2.841, 6.155, 20.328], [8.643, 6.69, 20.077], [6.058, 1.396, 18.758], [6.543, 0.368, 16.976], [4.753, 9.563, 20.651], [2.868, 8.258, 19.262], [1.263, 1.859, 16.69], [1.145, 9.299, 22.82], [9.894, 8.187, 22.533], [6.39, 0.212, 22.337], [1.142, 0.17, 24.29], [4.645, 4.05, 22.82], [2.892, 5.458, 22.335], [8.165, 9.271, 20.801], [6.625, 4.537, 18.506], [6.395, 6.712, 23.921], [6.389, 5.461, 22.335], [7.655, 2.746, 18.908], [4.084, 1.581, 20.413], [0.761, 6.832, 19.967], [4.645, 0.17, 24.292], [5.974, 4.252, 15.753], [6.396, 8.185, 22.533], [7.974, 1.924, 17.136], [9.882, 5.462, 22.336], [9.992, 4.973, 19.994], [10.074, 1.246, 20.372], [9.894, 2.936, 22.533], [2.895, 1.463, 23.92], [7.908, 8.125, 17.082], [4.644, 5.419, 24.291], [3.989, 1.845, 16.064], [9.715, 2.938, 19.33], [1.359, 4.34, 20.698], [4.857, 6.314, 16.705], [8.007, 4.282, 20.637], [10.362, 5.202, 18.061], [9.806, 7.978, 17.888], [7.809, 6.137, 16.388], [10.259, 4.805, 10.407], [2.746, 1.746, 17.316], [9.788, 0.849, 16.137], [5.098, 9.336, 17.392], [8.132, 9.855, 16.148], [6.363, 5.371, 16.854], [3.81, 8.42, 14.715], [5.455, 9.086, 14.464], [7.337, 9.622, 18.468], [5.732, 0.121, 15.072], [0.709, 3.215, 13.119], [3.022, 2.821, 20.237], [5.732, 9.202, 12.751], [3.872, 5.301, 14.911], [1.587, 1.614, 20.44], [6.809, 2.654, 11.738], [0.172, 1.161, 14.056]]}, "run_times": ["melt and quench of 2 cells with the learned potential PET-MAD, 64 runs (166 atoms): 2,355 to 5,177 s each on 4 vCPUs (AMD EPYC, Intel Xeon).", "r²SCAN relaxation, 128 runs (166 atoms): 123 to 894 s each on 16 vCPUs (AMD EPYC, Intel Xeon).", "HSE06 single point, 4 runs (166 atoms): 862 to 1,132 s each on 16 vCPUs (Intel Xeon)."]}